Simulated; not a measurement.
{"formula": "Mo3MnAl2C2", "space_group": "P3m1", "property": "relaxed structure and formation energy", "method": {"name": "r²SCAN", "program": "dft", "known_error": "On magnetic metals in our tests, it missed measured formation enthalpies by 0.08 eV per atom and volumes by 2% on average. Its competing phases and elements may have used any of our builds. Put on one zero, their energies agreed within 0.13 meV per atom in nine of ten, but about one magnetic run in fifty ended in another state."}, "notes": ["A learned potential took the relaxation's first steps, and DFT finished it. No distortion of lower symmetry was looked for, except any that an order of spins or orbitals brings, so the crystal may be unstable against one.", "The hull is built from a list of measured and predicted phases of these elements, in the same method. Most of those were relaxed by a learned potential and then loosely by DFT, which in a few left the potential's cell as it was.", "In our tests the cohesive energies of 22 transition metals missed by 0.4 eV per atom on average, and a compound carries its elements' errors in proportion.", "The states at the Fermi level are averaged over about 0.1 eV.", "A label such as Mo1 counts that element's sites, in the structure's order.", "Our list of phases has no other structure of this formula, so none was compared.", "r²SCAN can give a metal moments that are too large, or that the real one lacks, and can choose the wrong order."], "caution": "Some of these results are doubtful; see the notes after them.", "values": {"formation_energy_eV_per_atom": -0.175, "energy_above_hull_meV_per_atom": 65, "cohesive_energy_eV_per_atom": 5.49, "band_gap_eV": 0.0, "states_at_fermi_level_per_eV_per_atom": 0.46, "unenhanced_sommerfeld_coefficient_mJ_per_K2_per_mol_of_atoms": 1.07, "density_g_per_cm3": 6.84, "volume_Å3_per_atom": 12.76, "magnetic_order": "ferromagnetic", "kind_of_order_is_decided_in_this_method": false, "net_moment_μB_per_formula_unit": 2.16, "dimensions_of_bonding": 3, "is_polar": true, "nearest_neighbours_Å": {"Mn–C": 2.0, "Mo–C": 2.11, "Mn–Al": 2.7, "Mo–Al": 2.74}, "neighbours": {"Mo1": "3 C at 2.12 Å, 3 Al at 2.78 Å, 3 Mn at 2.82 Å and 6 Mo at 2.98 Å", "Mo2 and Mo3": "3 C at 2.11 Å, 3 Al at 2.74 to 2.76 Å and 9 Mo at 2.98 to 2.99 Å", "Mn": "3 C at 2.00 Å, 3 Al at 2.70 Å, 3 Mo at 2.82 Å and 6 Mn at 2.98 Å", "Al1": "3 Mn at 2.70 Å, 3 Mo at 2.74 Å and 6 Al at 2.98 Å [anticuboctahedron]", "Al2": "6 Mo (3 at 2.76 and 3 at 2.78 Å) and 6 Al at 2.98 Å [anticuboctahedron]", "C1": "6 Mo at 2.11 Å [CMo₆ octahedron]", "C2": "3 Mn at 2.00 Å and 3 Mo at 2.12 Å [CMn₃Mo₃ octahedron, angles 87 to 97°]"}, "lowest_mixture_of_other_formulas": [{"formula": "MoC", "space_group": "P-6m2", "share_of_atoms": 0.5, "formation_energy_eV_per_atom": -0.159, "structure_is_from": "the Materials Project"}, {"formula": "MnAl", "space_group": "P4/mmm", "share_of_atoms": 0.25, "formation_energy_eV_per_atom": -0.324, "structure_is_from": "the Materials Project"}, {"formula": "Mo3Al8", "space_group": "C2/m", "share_of_atoms": 0.131, "formation_energy_eV_per_atom": -0.372, "structure_is_from": "the Materials Project"}, {"formula": "Mo3Al", "space_group": "Pm-3n", "share_of_atoms": 0.119, "formation_energy_eV_per_atom": -0.257, "structure_is_from": "the Materials Project"}], "energy_above_that_mixture_meV_per_atom": 65}, "structure": {"cell": {"a": 2.985, "c": 13.23}, "sites": [["Mo", "1a", 0, 0, 0], ["Mo", "1a", 0, 0, 0.3283], ["Mo", "1b", "1/3", "2/3", 0.5126], ["Mn", "1b", "1/3", "2/3", 0.831], ["Al", "1a", 0, 0, 0.6737], ["Al", "1b", "1/3", "2/3", 0.165], ["C", "1c", "2/3", "1/3", 0.4204], ["C", "1c", "2/3", "1/3", 0.9072]], "relaxed_in": "r²SCAN", "before_relaxation": {"source": "a calculated one, made by putting other elements into a structure from the Materials Project or the Crystallography Open Database and relaxing it with the learned potential PET-OMat", "space_group": "P3m1", "cell": {"a": 2.993, "c": 13.198}, "sites": [["Mo", "1a", 0, 0, 0], ["Mo", "1a", 0, 0, 0.3302], ["Mo", "1b", "1/3", "2/3", 0.5148], ["Mn", "1b", "1/3", "2/3", 0.835], ["Al", "1a", 0, 0, 0.68], ["Al", "1b", "1/3", "2/3", 0.1649], ["C", "1c", "2/3", "1/3", 0.4224], ["C", "1c", "2/3", "1/3", 0.9049]]}}, "notes_on_the_results": {"notes": ["Through its 3 C, Mo1 shares edges with 3 Mn, and corners with 6 Mo (Mo–C–Mo 90°) and 3 Mn. Through their 3 C, Mo2 and Mo3 each share edges with 3 Mo, and corners with 9 Mo (Mo–C–Mo 90 to 180°). Through its 3 C, Mn shares edges with 3 Mo, and corners with 3 Mo and 6 Mn (Mn–C–Mn 97°). That count leaves out Al.", "The formation energy is relative to bcc Mo, antiferromagnetic δ-Mn (lower in r²SCAN than its usual form), fcc Al and graphite.", "The magnetic order is undecided, since the lowest states are too close to rank with confidence."]}, "run_times": {"relaxation_and_ground_state": ["The learned potential PET-OMat, first guess at the structure, which DFT may not use (8 atoms): 7 s on 4 vCPUs (Intel Xeon).", "r²SCAN single point, 9 runs: from 10 s (8 atoms, 128 k-points, spin-polarised) to 48 s (8 atoms, 1,156 k-points, spin-polarised) on 4 vCPUs (Intel Xeon), summing to 3.7 min.", "r²SCAN single point, 10 runs (spin-polarised): from 8 s (16 atoms, 225 k-points, light settings) to 2.6 min (32 atoms, 224 k-points) on 16 vCPUs, summing to 9.5 min.", "r²SCAN relaxation, 2 runs (8 atoms, spin-polarised): 38 s (441 k-points, 6 steps) and 1.9 min (1,156 k-points, 5 steps) on 4 vCPUs (Intel Xeon).", "r²SCAN relaxation (8 atoms, 972 k-points, spin-polarised, 5 steps): 4 s on one H100 GPU.", "r²SCAN relaxation, 7 runs (spin-polarised): from 19 s (16 atoms, 578 k-points, 5 steps) to 4.6 min (32 atoms, 224 k-points, 4 steps) on 16 vCPUs, summing to 15 min.", "r²SCAN single point with band energies (8 atoms, 1,156 k-points, bands at 259 k-points, spin-polarised): 71 s on 4 vCPUs (Intel Xeon 6975P-C).", "Together these used 7.0 vCPU-hours and 4 s of an H100."]}}